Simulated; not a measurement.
{"formula": "BaNd2CuO5", "space_group": "P4/mbm", "property": "effective masses", "method": {"name": "r²SCAN without spin–orbit coupling or phonons, as the bare bands' conductivity masses, averaged over each edge's carriers at 300 K", "program": "Our DFT code and BoltzTraP2 26.3.1", "known_error": "We have no test on magnets or on bands as narrow as its electrons' and holes', whose masses depend strongly on the functional, and whose real carriers often hop as small polarons."}, "notes": ["A carrier's mass is the harmonic mean over directions.", "The distance to the next band is the least at one k-point, among the states within 0.1 eV of the edge.", "A density-of-states mass is that of one band with both spins which would hold as many carriers.", "Real 4f levels, which are left out, can lie within the gap, and then take the place of a band edge.", "The moments are held in their order, which a real crystal may have lost at 300 K. Another order, even of nearly the same energy, can halve or double a heavy mass.", "Coordinates of k are in the reciprocal axes of the conventional cell.", "The remaining notes are on the crystal's structure and ground state.", "Nd is calculated as trivalent, with its 4f electrons held in the core, so their moment and levels are left out. Its PAW file is pslibrary's, regenerated with an added f projector that was set by agreement with VASP.", "r²SCAN can choose the wrong magnetic order, or give one to a crystal that really has none."], "caution": "Some of these results are doubtful; see the notes after them.", "values": {"electron_mass_mₑ": 8.8, "electron_masses_by_direction_mₑ": {"in the ab plane": 11, "along c": 6.6}, "electron_density_of_states_mass_mₑ": 11, "effective_density_of_conduction_states_at_300_K_per_cm3": 8.7e+20, "conduction_bottom_at": "near k = (0.3, 0.27, 0.5)", "distance_to_the_next_conduction_band_of_its_spin_eV": 0.0, "distance_to_the_conduction_bottom_of_the_other_spin_eV": 0.84, "hole_mass_mₑ": 5.8, "hole_masses_by_direction_mₑ": {"in the ab plane": 17, "along c": 2.5}, "hole_density_of_states_mass_mₑ": 7.7, "effective_density_of_valence_states_at_300_K_per_cm3": 5.3e+20, "valence_top_at": "M", "distance_to_the_next_valence_band_of_its_spin_eV": 0.0, "distance_to_the_valence_top_of_the_other_spin_eV": 0.88}, "structure": {"cell": {"a": 6.72, "c": 5.824}, "sites": [["Ba", "2a", 0, 0, 0], ["Nd", "4h", 0.1723, 0.6723, 0.5], ["Cu", "2d", 0, 0.5, 0], ["O", "2b", 0, 0, 0.5], ["O", "8k", 0.3612, 0.8612, 0.2413]], "relaxed_in": "r²SCAN", "starting_structure": "a measured one from the Crystallography Open Database"}, "ground_state": {"method": "r²SCAN", "program": "our DFT code", "energy_above_hull_meV_per_atom": 0, "magnetic_order_without_4f_moments": "ferromagnetic", "kind_of_order_is_decided_in_this_method": false}, "notes_on_the_results": {"notes": ["Two bands of one spin meet at the valence top.", "The gap of these bands, 1.54 eV, is well under HSE06's, 3.59, but HSE06 can overstate the gaps of such compounds, so either may be the nearer.", "The remaining notes are on the crystal's structure and ground state.", "The magnetic order is undecided, since the lowest states are too close to rank with confidence.", "The gap depends on the order: in r²SCAN and on the same k-points, another state, with opposed spins and no net moment, has a gap that is 0.13 eV wider.", "Without a U, the gap in r²SCAN of a compound with moments on an open d shell can be several times too narrow."]}, "run_times": {"this_property": ["Our DFT code, r²SCAN single point with band energies, 5 runs (18 atoms, 144 k-points, spin-polarised): from 16 s (bands at 30 k-points) to 38 s (bands at 320 k-points) on 16 vCPUs (AMD EPYC), summing to 2.4 min.", "Our DFT code, r²SCAN single point with band energies (18 atoms, 144 k-points, bands at 1 k-point, spin-polarised): 39 s on 4 vCPUs (AMD EPYC).", "BoltzTraP2, band interpolation and Boltzmann transport (18 atoms, 4 bands, 240 irreducible k-points): 3 s on 4 vCPUs (AMD EPYC).", "Together these used 42 vCPU-minutes."]}}